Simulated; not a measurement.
{"formula": "BaCu2GeS4", "space_group": "I-42m", "property": "effective masses", "method": {"name": "r²SCAN without spin–orbit coupling or phonons, as the bare bands' conductivity masses, averaged over each edge's carriers at 300 K", "program": "The DFT code and BoltzTraP2 26.3.1"}, "notes": ["A carrier's mass is the harmonic mean over directions.", "The distance to the next band is the least at one k-point, among the states within 0.1 eV of the edge.", "Coordinates of k are in the reciprocal axes of the conventional cell.", "The remaining notes are on the crystal's structure and ground state.", "r²SCAN puts Cu's and Ag's filled d levels too high, so such a compound's gap is typically 0.6 to 1.1 eV too narrow, and can close."], "caution": "Some of these results are doubtful; see the notes after them.", "values": {"electron_mass_mₑ": 0.43, "electron_masses_by_direction_mₑ": {"in the ab plane": 0.41, "along c": 0.48}, "electron_density_of_states_mass_mₑ": 0.58, "effective_density_of_conduction_states_at_300_K_per_cm3": 1.1e+19, "conduction_bottom_at": "zone-boundary point k = (0, 0, 1)", "distance_to_the_next_conduction_band_eV": 1.61, "hole_mass_mₑ": 0.96, "hole_masses_by_direction_mₑ": {"in the ab plane": 0.97, "along c": 0.93}, "hole_density_of_states_mass_mₑ": 1.1, "effective_density_of_valence_states_at_300_K_per_cm3": 2.9e+19, "valence_top_at": "zone-boundary point k = (0, 0, 1)", "distance_to_the_next_valence_band_eV": 0.69}, "structure": {"cell": {"a": 6.348, "c": 8.516}, "sites": [["Ba", "2a", 0, 0, 0], ["Cu", "4d", 0, 0.5, 0.25], ["Ge", "2b", 0, 0, 0.5], ["S", "8i", 0.1953, 0.1953, 0.3389]], "relaxed_in": "r²SCAN", "starting_structure": "a calculated one from the Alexandria database"}, "ground_state": {"method": "r²SCAN", "program": "dft", "energy_above_hull_meV_per_atom": 63, "magnetic_order": "none"}, "notes_on_the_results": {"notes": ["The gap of these bands, 1.11 eV, is well under HSE06's with spin–orbit coupling, 1.94, so their edges may be other states than the real ones, or have other shapes.", "The remaining notes are on the crystal's structure and ground state.", "The crystal lies 63 meV per atom above another structure of this formula, one from the Materials Project in space group P3_121."], "on_the_method": {"known_error": "These bands' gap is far from HSE06's, which our tests don't cover, and a light band's mass can then be off by a factor of two or more."}}, "run_times": {"this_property": ["r²SCAN single point with band energies, 2 runs (8 atoms, 75 k-points): 10 s (bands at 40 k-points) and 12 s (bands at 49 k-points) on 4 vCPUs (AMD EPYC).", "r²SCAN single point with band energies, 4 runs (8 atoms, 75 k-points): from 9 s to 17 s (both of those: bands at 320 k-points) on 16 vCPUs, summing to 49 s.", "BoltzTraP2, band interpolation and Boltzmann transport (8 atoms, 3 bands, 472 irreducible k-points): 19 s on 4 vCPUs (Intel Xeon).", "Together these used 16 vCPU-minutes."]}}